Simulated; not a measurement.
{"formula": "CaMnNb2N4", "space_group": "Cmcm", "property": "electric field gradients and quadrupole couplings", "method": {"name": "r²SCAN", "program": "dft", "known_error": "In our tests on 74 crystals, none a known magnet or with a U, 83 quadrupole couplings lay typically 10% from the measured ones, but small ones can be far off, and in four salts with nearly degenerate d orbitals Fe's Mössbauer splittings were mostly 1.6 to 3 times too large."}, "notes": ["The gradients are for atoms at rest. Vzz is the tensor's principal value of largest size. A coupling is the size of eQVzz/h, for the isotope's tabulated quadrupole moment Q (Stone, IAEA, INDC(NDS)-0833, 2021). A site's number counts its element's sites in the structure's order.", "The gradients are those of the magnetic state, whose order, uneven filling of the orbitals or slight distortion can give a site a gradient or an asymmetry that the structure's symmetry forbids. Where it makes a site's atoms differ, the largest is given. An NQR line leaves out the hyperfine field of that order, which would split it.", "The remaining notes are on the crystal's structure and ground state.", "A non-collinear magnetic order, of which none was calculated, may be lower.", "r²SCAN can give a metal moments that are too large, or that the real one lacks, and can choose the wrong order."], "caution": "Some of these results are doubtful; see the notes after them.", "values": {"sites": {"Ca": {"Vzz_1e21_V_per_m2": 3.31, "asymmetry": 0.34, "isotope": "43Ca", "quadrupole_coupling_size_MHz": 3.27, "highest_NQR_line_MHz": 0.692}, "Mn": {"Vzz_1e21_V_per_m2": -2.44, "asymmetry": 0.22, "isotope": "55Mn", "quadrupole_coupling_size_MHz": 19.5, "highest_NQR_line_MHz": 5.79}, "Nb": {"Vzz_1e21_V_per_m2": -3.82, "asymmetry": 0.35, "Vzz_axis": "towards a neighbouring N", "isotope": "93Nb", "quadrupole_coupling_size_MHz": 29.6, "highest_NQR_line_MHz": 4.88}, "N1": {"Vzz_1e21_V_per_m2": 1.54, "asymmetry": 0.4, "isotope": "14N", "quadrupole_coupling_size_MHz": 0.759, "highest_NQR_line_MHz": 0.645}, "N2": {"Vzz_1e21_V_per_m2": -1.36, "asymmetry": 0.56, "isotope": "14N", "quadrupole_coupling_size_MHz": 0.672, "highest_NQR_line_MHz": 0.598}, "N3": {"Vzz_1e21_V_per_m2": -1.31, "asymmetry": 0.09, "isotope": "14N", "quadrupole_coupling_size_MHz": 0.65, "highest_NQR_line_MHz": 0.502}}}, "structure": {"cell": {"a": 3.135, "b": 10.744, "c": 10.925}, "sites": [["Ca", "4c", 0, 0.1019, 0.25], ["Mn", "4c", 0, 0.8341, 0.25], ["Nb", "8f", 0, 0.3696, 0.0458], ["N", "4a", 0, 0, 0], ["N", "4c", 0, 0.4377, 0.25], ["N", "8f", 0, 0.2722, 0.6109]], "relaxed_in": "r²SCAN", "starting_structure": "a calculated one from the Alexandria database"}, "ground_state": {"method": "r²SCAN", "program": "dft", "energy_above_hull_meV_per_atom": 59, "magnetic_order": "antiferromagnetic"}, "notes_on_the_results": {"notes": ["By Löwdin's projections, Nb's d orbitals hold 3.74 electrons, and dxy + dx²−y² − (dxz + dyz)/2 − dz² is −0.01, with z along the axis of Vzz. These counts move charge from anions to cations, so they compare only between sites with like neighbours, and to about 0.03 electron. A positive imbalance makes Vzz more positive, but uneven p orbitals, which aren't counted, often outweigh it.", "At Ca, Mn, N1, N2 and N3, a coarser mesh of k-points may change the gradient by up to a quarter, or by 0.04 × 10²¹ V/m² where it is small.", "The remaining notes are on the crystal's structure and ground state.", "In its magnetic order, a distortion strains the crystal by up to 0.3% and shifts atoms by up to 0.06 Å, which is averaged out in the structure that is given.", "The ground state's bands, in r²SCAN, touch or overlap only slightly, and that functional can close a real gap."]}, "run_times": {"this_property": ["r²SCAN single point with electric field gradients, 2 runs (32 atoms, spin-polarised): 45 s (280 k-points) and 59 s (140 k-points) on 16 vCPUs.", "r²SCAN single point (32 atoms, 240 k-points, spin-polarised): 80 s on 16 vCPUs (AMD EPYC).", "Together these used 49 vCPU-minutes."]}}